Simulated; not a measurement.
{"formula": "NiPdGa", "space_group": "Pnma", "property": "relaxed structure and formation energy", "method": {"name": "r²SCAN", "program": "dft", "known_error": "On alloys and other crystals with few anions or none in our tests, it missed measured formation enthalpies by 0.05 eV per atom and volumes by 1.5% on average. Its competing phases and elements may have used any of our builds. Put on one zero, their energies agreed within 0.13 meV per atom in nine of ten, but about one magnetic run in fifty ended in another state."}, "notes": ["A learned potential took the relaxation's first steps, and DFT finished it. No distortion of lower symmetry was looked for, except any that an order of spins or orbitals brings, so the crystal may be unstable against one.", "The hull is built from a list of measured and predicted phases of these elements, in the same method. Most of those were relaxed by a learned potential and then loosely by DFT, which in a few left the potential's cell as it was.", "In our tests the cohesive energies of 22 transition metals missed by 0.4 eV per atom on average, and a compound carries its elements' errors in proportion.", "The states at the Fermi level are averaged over about 0.1 eV.", "Our list of phases has no other structure of this formula, so none was compared."], "structure": {"cell": {"a": 5.482, "b": 3.866, "c": 7.427}, "sites": [["Ni", "4c", 0.1558, 0.25, 0.0635], ["Pd", "4c", 0.0482, 0.25, 0.7078], ["Ga", "4c", 0.2241, 0.25, 0.3891]], "relaxed_in": "r²SCAN", "before_relaxation": {"source": "a calculated one from the Open Quantum Materials Database", "space_group": "Pnma", "cell": {"a": 5.695, "b": 3.847, "c": 7.457}, "sites": [["Ni", "4c", 0.1482, 0.25, 0.0566], ["Pd", "4c", 0.0499, 0.25, 0.6946], ["Ga", "4c", 0.2343, 0.25, 0.378]]}}, "values": {"formation_energy_eV_per_atom": -0.446, "energy_above_hull_meV_per_atom": 43, "cohesive_energy_eV_per_atom": 4.31, "band_gap_eV": 0.0, "states_at_fermi_level_per_eV_per_atom": 0.51, "unenhanced_sommerfeld_coefficient_mJ_per_K2_per_mol_of_atoms": 1.19, "density_g_per_cm3": 9.91, "volume_Å3_per_atom": 13.12, "magnetic_order": "none", "dimensions_of_bonding": 3, "is_polar": false, "nearest_neighbours_Å": {"Ni–Ga": 2.39, "Pd–Ga": 2.55}, "neighbours": {"Ni": "4 Ga (1 at 2.39, 2 at 2.42 and 1 at 2.45 Å), 6 Pd at 2.71 to 2.95 Å and 2 Ni at 2.75 Å", "Pd": "5 Ga (2 at 2.55, 1 at 2.56 and 2 at 2.67 Å), 6 Ni at 2.71 to 2.95 Å and 2 Pd at 2.81 Å", "Ga": "4 Ni (1 at 2.39, 2 at 2.42 and 1 at 2.45 Å) and 5 Pd (2 at 2.55, 1 at 2.56 and 2 at 2.67 Å)"}, "shortest_distances_of_other_pairs_Å": {"Ga–Ga": 3.43}, "lowest_mixture_of_other_formulas": [{"formula": "Ni2Ga", "space_group": "Pmma", "share_of_atoms": 0.5, "formation_energy_eV_per_atom": -0.333, "structure_is_by_analogy": true}, {"formula": "Pd2Ga", "space_group": "Pnma", "share_of_atoms": 0.5, "formation_energy_eV_per_atom": -0.645, "structure_is_from": "the Materials Project"}], "energy_above_that_mixture_meV_per_atom": 43}, "notes_on_the_results": {"notes": ["The formation energy is relative to ferromagnetic fcc Ni, fcc Pd (ferromagnetic in r²SCAN, unlike the real metal; the moments lower that metal by about 10 meV per Pd atom) and α-Ga.", "The relaxed crystal is itself among the listed phases, one from OQMD.", "No lower state came from starting with parallel or opposed spins."]}, "run_times": {"relaxation_and_ground_state": ["The learned potential PET-OMat, first guess at the structure, which DFT may not use (12 atoms): 11 s on 4 vCPUs (AMD EPYC).", "r²SCAN single point, 10 runs (12 atoms): from 13 s (224 k-points, light settings) to 34 s (210 k-points, spin-polarised, light settings) on 4 vCPUs (AMD EPYC), summing to 3.5 min.", "r²SCAN single point, 3 runs (spin-polarised, light settings): from 12 s (12 atoms, 210 k-points) to 31 s (24 atoms, 120 k-points) on 16 vCPUs (AMD EPYC), summing to 71 s.", "r²SCAN relaxation (12 atoms, 240 k-points, 5 steps): 18 s on 16 vCPUs (AMD EPYC).", "r²SCAN single point with band energies (12 atoms, 280 k-points, bands at 250 k-points): 21 s on 16 vCPUs (AMD EPYC).", "Together these used 44 vCPU-minutes."]}}